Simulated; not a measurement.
{"material": "amorphous SiO₂/largely crystalline HfO₂ with an oxide layer of 75% Rb and 25% Ga", "family": "dipole layers between amorphous silica and largely crystalline hafnia", "design": {"dopant": "Ga", "codopant": "Rb", "share": 75}, "added_cations_1e14_per_cm2": {"Ga": 1.81, "Rb": 5.44}, "method": "Learned potentials made this structure. NEP89 quenched the two films, and PET-MAD relaxed them, and then, with every mass set to 25 u, melted the middle of the stack at 5000 K, held it at 3200 K for 4.5 ps, cooled it to 1400 K in 9 ps and then to 100 K, and relaxed it. r²SCAN at 500 eV (PAW, Γ point, dipole correction) then relaxed it for up to 12 steps, towards 0.12 eV/Å. Atoms tagged 0 stayed where the potentials put them, and those tagged 2 moved as one body. The undoped stacks' and crystalline oxides' values were calculated beforehand in the DFT code, with the same PAW files. A threshold shift is the vacuum step of a blank, which is the same stack with a layer of HfO₂, less this stack's.", "check_against_measurements": "This method missed its check: for six elements, differences between mean shifts were 0.32 V off, where 0.25 was allowed and predicting no change gives 0.44. That supports a large change's direction, and not its size. The other quantities are unchecked. No measured shift was compared for Ga. No measured shift was compared for Rb.", "limits": "There is no silicon channel, gate metal or fixed charge, and the layer was put at the interface by hand. The potentials have no explicit long-range electrostatics. PET-MAD's energies favour large dipoles more than r²SCAN's do, so it probably exaggerates differences between layers. The slab's free faces can set its gap. The melt's height is fixed by an assumed volume for each oxide, which the added thickness mostly repeats.", "note": "This is one small glass. Its step scatters from glass to glass by 0.6 to 1.2 V, depending on the layer, so only the mean of many is a prediction. A state's shares are as the DFT code divides it among the atoms, and another division would give other shares.", "zero_of_the_shifts": "The blank only adds HfO₂ to HfO₂, which should shift nothing, yet its vacuum step lies 0.26 ± 0.05 V from that of the stack with no layer, for an unknown cause. So the zero of these shifts is unsure by about that much, and those from the blank were mostly more negative than the measured ones.", "threshold_shift_of_all_cells_V": {"mean": -1.394, "standard_error": 0.114, "cells": 125, "mean_from_the_stack_with_no_layer": -1.127}, "r2SCAN": {"vacuum_step_hafnia_less_silica_eV": -0.536, "slab_gap_eV": 3.389, "highest_filled_state_shares": {"Si": 0.07, "O": 0.91, "Hf": 0.0, "Rb": 0.02, "Ga": 0.0}, "lowest_empty_state_shares": {"Si": 0.14, "O": 0.59, "Hf": 0.06, "Rb": 0.07, "Ga": 0.15}, "threshold_shift_V": -0.731, "largest_force_left_eV_per_angstrom": 0.355, "dopants": {"Ga": {"effective_coordination_number": 3.48, "oxygen_bond_angstrom": 1.824, "share_of_its_oxygens_on_Si": 0.14, "share_of_its_oxygens_on_Hf": 0.86}, "Rb": {"effective_coordination_number": 4.81, "oxygen_bond_angstrom": 2.889, "share_of_its_oxygens_on_Si": 0.59, "share_of_its_oxygens_on_Hf": 0.5}}, "Si_O_Si_bridges": 45, "oxygens_on_one_Si": 6, "O_O_bonds": 0}, "structure_from_the_learned_potentials": {"cell_angstrom": [10.5, 10.5, 29.0], "elements": "Si O Si O O O O O O Si O O Si O O O Si O O O Si O O O Si O O O O O Si O Si Si Si Si Si Si O O O O O Si Si O O O Si O O Si O Si Si O O Si O Si O O O O Si O O O O O Si O O O O Hf O O O O Hf O O Hf O Hf Hf O O O O O Hf O Hf O Hf O Hf Hf Hf O Hf O Hf O Hf O Hf O O Hf O O Hf O Hf O O O O O O Hf Hf Hf Hf O O O O Hf O O O O O O O O O Hf O O Rb Ga Rb Rb O Rb O O O Ga O Rb Rb O", "tags": "11010110011110111000000011111010111100011100100100101001100110111001000112222112122212121111211211121212221122211211221112111221122222221111221211111111111111", "positions_angstrom": [[9.636, 5.247, 10.649], [4.879, 3.125, 14.064], [9.562, 9.841, 6.386], [4.585, 1.161, 12.455], [8.583, 8.67, 5.778], [0.743, 4.978, 10.515], [0.884, 2.852, 12.265], [3.155, 3.699, 7.941], [9.185, 4.072, 5.681], [4.404, 4.239, 10.585], [3.676, 0.173, 9.99], [3.7, 0.696, 14.958], [7.995, 7.452, 9.53], [2.905, 9.26, 7.673], [2.169, 8.551, 9.946], [5.424, 3.488, 9.552], [3.376, 9.288, 9.152], [1.441, 1.63, 7.376], [7.373, 2.01, 5.86], [2.531, 6.176, 7.391], [7.741, 3.559, 6.312], [5.068, 5.57, 7.67], [2.299, 7.861, 5.45], [6.284, 1.317, 8.132], [4.79, 1.493, 14.077], [1.24, 2.682, 9.6], [9.072, 8.333, 10.514], [5.175, 4.771, 11.885], [4.669, 8.316, 9.226], [8.574, 0.166, 7.403], [5.215, 7.953, 10.706], [7.752, 3.458, 7.968], [2.465, 8.164, 11.485], [6.719, 2.636, 9.031], [8.145, 2.705, 11.744], [5.812, 4.204, 13.26], [7.122, 0.737, 6.875], [2.515, 6.272, 5.773], [0.587, 4.054, 7.396], [6.137, 0.844, 14.721], [8.914, 1.581, 12.481], [3.753, 5.516, 9.788], [2.121, 0.061, 5.472], [1.067, 1.28, 5.808], [9.885, 7.742, 11.951], [4.037, 5.784, 5.296], [10.129, 0.573, 5.473], [2.853, 9.6, 12.226], [3.575, 5.255, 8.225], [0.416, 9.106, 6.897], [8.907, 3.868, 10.898], [7.108, 8.424, 6.476], [9.601, 8.541, 13.258], [5.492, 5.781, 6.11], [1.964, 9.177, 6.347], [9.395, 6.192, 11.963], [3.919, 7.345, 11.6], [1.657, 3.068, 8.113], [7.347, 8.009, 8.036], [1.461, 3.527, 11.007], [8.847, 6.056, 9.409], [6.373, 9.893, 6.317], [1.066, 7.593, 11.966], [3.106, 3.468, 11.083], [4.127, 10.43, 11.564], [0.985, 2.749, 5.098], [1.237, 5.369, 5.225], [7.338, 2.064, 10.415], [6.233, 7.219, 5.844], [6.572, 4.59, 5.784], [0.334, 4.105, 5.796], [6.651, 7.245, 10.502], [5.401, 9.403, 11.439], [2.284, 8.239, 22.081], [0.521, 3.305, 23.896], [4.033, 7.125, 22.368], [5.778, 5.718, 21.882], [2.077, 3.379, 18.979], [2.551, 1.158, 17.836], [7.537, 0.498, 23.833], [5.929, 0.688, 19.658], [4.029, 3.309, 23.894], [0.527, 0.496, 23.839], [4.026, 1.874, 22.37], [4.315, 4.249, 19.499], [0.533, 7.122, 22.374], [9.114, 5.853, 19.781], [7.524, 3.308, 23.892], [7.604, 4.672, 19.273], [5.752, 6.778, 18.21], [0.122, 9.959, 18.859], [0.619, 4.284, 16.458], [9.275, 4.458, 23.469], [0.573, 1.612, 20.303], [5.866, 5.51, 19.782], [2.271, 0.462, 21.884], [7.242, 8.316, 18.448], [9.102, 7.364, 18.336], [9.296, 0.914, 19.569], [2.274, 4.457, 23.469], [2.107, 0.464, 19.604], [5.776, 2.99, 22.074], [0.648, 8.05, 18.5], [4.025, 5.749, 23.836], [0.522, 1.872, 22.367], [4.039, 8.557, 23.896], [4.025, 7.958, 18.554], [0.541, 7.015, 20.238], [5.778, 4.459, 23.463], [7.532, 8.558, 23.894], [5.783, 8.242, 22.073], [5.221, 9.709, 15.717], [2.963, 6.336, 14.726], [9.276, 5.718, 21.889], [2.387, 5.177, 19.855], [4.024, 6.723, 20.291], [9.286, 9.71, 23.465], [9.286, 8.24, 22.081], [0.201, 4.773, 19.313], [7.202, 3.501, 12.867], [3.856, 8.683, 16.732], [0.537, 8.555, 23.902], [7.401, 7.075, 20.285], [3.804, 2.724, 18.052], [2.11, 5.598, 16.376], [7.528, 1.874, 22.363], [5.785, 9.707, 23.464], [6.857, 8.972, 16.624], [3.98, 1.397, 20.147], [5.78, 0.465, 21.882], [7.524, 5.75, 23.841], [7.532, 7.125, 22.369], [4.029, 0.498, 23.838], [2.274, 2.986, 22.084], [9.281, 0.465, 21.878], [2.269, 5.714, 21.886], [7.794, 10.086, 19.136], [0.858, 7.32, 16.665], [2.427, 8.988, 19.239], [5.407, 9.264, 19.202], [0.527, 5.747, 23.846], [2.284, 9.707, 23.47], [7.524, 1.801, 20.274], [9.275, 2.992, 22.076], [10.452, 0.466, 10.529], [4.633, 6.744, 14.314], [8.759, 6.738, 15.197], [1.647, 9.094, 14.774], [9.607, 2.143, 18.044], [7.511, 2.753, 16.277], [5.216, 8.424, 14.251], [3.478, 4.115, 16.69], [5.968, 5.518, 14.21], [0.407, 3.398, 18.082], [2.535, 6.371, 18.256], [1.004, 2.112, 14.666], [7.522, 9.973, 12.921], [5.555, 1.65, 17.966]]}, "structure_after_r2SCAN": {"cell_angstrom": [10.5, 10.5, 29.0], "elements": "Si O Si O O O O O O Si O O Si O O O Si O O O Si O O O Si O O O O O Si O Si Si Si Si Si Si O O O O O Si Si O O O Si O O Si O Si Si O O Si O Si O O O O Si O O O O O Si O O O O Hf O O O O Hf O O Hf O Hf Hf O O O O O Hf O Hf O Hf O Hf Hf Hf O Hf O Hf O Hf O Hf O O Hf O O Hf O Hf O O O O O O Hf Hf Hf Hf O O O O Hf O O O O O O O O O Hf O O Rb Ga Rb Rb O Rb O O O Ga O Rb Rb O", "tags": "11010110011110111000000011111010111100011100100100101001100110111001000112222112122212121111211211121212221122211211221112111221122222221111221211111111111111", "positions_angstrom": [[9.626, 5.301, 10.67], [4.67, 3.358, 13.849], [9.562, 9.841, 6.386], [4.575, 1.304, 12.256], [8.583, 8.67, 5.778], [0.724, 4.998, 10.534], [0.925, 2.912, 12.334], [3.155, 3.699, 7.941], [9.185, 4.072, 5.681], [4.391, 4.27, 10.532], [3.667, 0.179, 9.903], [3.549, 0.984, 14.725], [7.993, 7.483, 9.536], [2.905, 9.26, 7.673], [2.186, 8.525, 9.977], [5.357, 3.486, 9.474], [3.367, 9.252, 9.148], [1.441, 1.63, 7.376], [7.373, 2.01, 5.86], [2.531, 6.176, 7.391], [7.741, 3.559, 6.312], [5.068, 5.57, 7.67], [2.299, 7.861, 5.45], [6.284, 1.317, 8.132], [4.68, 1.728, 13.857], [1.259, 2.716, 9.62], [9.062, 8.387, 10.49], [5.258, 4.899, 11.709], [4.649, 8.269, 9.245], [8.574, 0.166, 7.403], [5.214, 7.973, 10.73], [7.752, 3.458, 7.968], [2.452, 8.225, 11.546], [6.692, 2.656, 9.02], [8.062, 2.819, 11.79], [5.727, 4.417, 13.17], [7.122, 0.737, 6.875], [2.515, 6.272, 5.773], [0.587, 4.054, 7.396], [6.009, 1.139, 14.544], [8.821, 1.686, 12.519], [3.709, 5.552, 9.775], [2.121, 0.061, 5.472], [1.067, 1.28, 5.808], [9.851, 7.816, 11.954], [4.037, 5.784, 5.296], [10.129, 0.573, 5.473], [2.86, 9.697, 12.191], [3.575, 5.255, 8.225], [0.416, 9.106, 6.897], [8.862, 3.947, 10.939], [7.108, 8.424, 6.476], [9.503, 8.66, 13.215], [5.492, 5.781, 6.11], [1.964, 9.177, 6.347], [9.399, 6.263, 11.963], [3.924, 7.398, 11.698], [1.657, 3.068, 8.113], [7.347, 8.009, 8.036], [1.46, 3.563, 11.039], [8.845, 6.09, 9.415], [6.373, 9.893, 6.317], [1.028, 7.706, 12.006], [3.11, 3.537, 11.117], [4.118, 10.5, 11.474], [0.985, 2.749, 5.098], [1.237, 5.369, 5.225], [7.284, 2.164, 10.44], [6.233, 7.219, 5.844], [6.572, 4.59, 5.784], [0.334, 4.105, 5.796], [6.657, 7.288, 10.522], [5.381, 9.457, 11.392], [2.012, 9.461, 22.224], [0.249, 4.528, 24.039], [3.761, 8.348, 22.51], [5.506, 6.941, 22.025], [1.789, 4.625, 19.133], [2.311, 2.434, 17.97], [7.265, 1.721, 23.976], [5.674, 1.9, 19.76], [3.757, 4.532, 24.037], [0.255, 1.719, 23.981], [3.754, 3.097, 22.512], [4.004, 5.506, 19.715], [0.261, 8.345, 22.517], [8.85, 7.085, 19.94], [7.252, 4.531, 24.035], [7.349, 5.882, 19.537], [5.521, 7.942, 18.393], [-0.13, 11.13, 19.026], [0.461, 5.511, 16.566], [9.003, 5.68, 23.612], [0.304, 2.823, 20.435], [5.607, 6.708, 19.958], [1.999, 1.684, 22.027], [6.999, 9.502, 18.568], [8.878, 8.57, 18.48], [9.042, 2.111, 19.678], [2.002, 5.68, 23.612], [1.838, 1.68, 19.715], [5.504, 4.212, 22.217], [0.431, 9.231, 18.575], [3.753, 6.972, 23.978], [0.25, 3.094, 22.51], [3.767, 9.78, 24.039], [3.781, 9.099, 18.685], [0.336, 8.199, 20.363], [5.506, 5.682, 23.606], [7.26, 9.78, 24.036], [5.511, 9.464, 22.215], [5.023, 10.037, 15.55], [2.717, 7.034, 14.616], [9.004, 6.94, 22.031], [2.022, 6.448, 20.002], [3.74, 7.977, 20.427], [9.014, 10.933, 23.608], [9.014, 9.462, 22.223], [-0.12, 6.001, 19.364], [7.124, 3.652, 12.912], [3.617, 9.305, 16.702], [0.265, 9.777, 24.044], [7.144, 8.329, 20.423], [3.58, 4.002, 18.288], [1.916, 6.832, 16.45], [7.256, 3.096, 22.506], [5.513, 10.93, 23.607], [6.666, 9.817, 16.653], [3.71, 2.612, 20.277], [5.508, 1.688, 22.025], [7.252, 6.973, 23.984], [7.26, 8.348, 22.511], [3.757, 1.721, 23.98], [2.002, 4.208, 22.227], [9.009, 1.687, 22.02], [1.997, 6.936, 22.029], [7.514, 11.37, 19.032], [0.63, 8.534, 16.701], [2.205, 10.232, 19.241], [5.146, 10.488, 19.213], [0.255, 6.969, 23.989], [2.012, 10.93, 23.612], [7.277, 2.959, 20.424], [9.003, 4.215, 22.218], [10.367, 0.563, 10.634], [4.427, 7.035, 14.125], [8.669, 7.427, 15.617], [1.084, 10.125, 14.472], [9.383, 3.325, 18.153], [7.436, 2.859, 16.161], [5.262, 8.607, 14.26], [3.29, 5.355, 16.867], [5.714, 5.742, 14.095], [0.165, 4.601, 18.175], [2.208, 7.595, 18.392], [1.834, 3.45, 14.882], [7.435, 10.086, 12.897], [5.34, 2.99, 18.163]]}, "run_times": ["melt and quench of 2 cells with the learned potential PET-MAD, 64 runs (158 atoms): 2,617 to 5,335 s each on 4 vCPUs (AMD EPYC, Intel Xeon).", "r²SCAN relaxation, 125 runs (158 atoms): 124 to 1,173 s each on 16 vCPUs (AMD EPYC, Intel Xeon).", "HSE06 single point, 4 runs (158 atoms): 615 to 832 s each on 16 vCPUs (Intel Xeon)."]}